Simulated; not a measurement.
{"material": "Ba₀.₅Pb₀.₅Hf₀.₂₅Ti₀.₇₅O₃/PbTiO₃ on PbTiO₃(001)", "family": "junctions of perovskite oxides", "design": {"substrate": "PbTiO3", "face": "001", "first": "Ba0.5Pb0.5Hf0.25Ti0.75O3", "second": "PbTiO3"}, "junction": "Ba₀.₅Pb₀.₅Hf₀.₂₅Ti₀.₇₅O₃/PbTiO₃ on PbTiO₃(001)", "structure": "perovskite", "substrate": "PbTiO₃", "face": "(001)", "method": {"program": "dft", "version": "0.2.0 for most permittivities and relaxations of superlattices", "settings": "PAW at 520 eV. Each layer is relaxed in r²SCAN as a strained bulk crystal. Its band edges are those of a dielectric-dependent hybrid, which is PBE0 with its share of exact exchange set once to the inverse of the layer's electronic permittivity in r²SCAN. r²SCAN adds the shifts from a finer k-mesh and from spin–orbit coupling. The potentials at the atoms of an r²SCAN superlattice line up the two layers, whose middles are held while the interfaces relax, and the barriers are the mean of its two interfaces'."}, "check_against_measurements": {"summary": "The barrier for holes was compared with five measured junctions (Schafranek et al., 2011; Treske et al., 2015; Baniecki et al., 2017; Kim et al., 2019; Hoffmann et al., 2026), which are too few for a verdict. Two of the five are photoemission values that their authors think 0.3 and 0.4 eV too small, and two more junctions were left out since laboratories disagree. Its mean error was 0.58 eV in a value, more than the measured values' mean size of 0.34 eV, and 0.43 eV in a change between two junctions, which beats predicting no change (0.73 eV) only through one of the five. Two barriers calculated as 1.1 eV were measured as 0.16 and 0.30 eV, and one calculated as −0.54 eV as 0.15 eV. HSE06, which hadn't been chosen beforehand, did better on the same five, with 0.37 eV in a value and 0.16 eV in a change. The barrier for electrons did worse than predicting no change, with a mean error of 1.2 eV on six junctions, whose values were derived from valence offsets and gaps, or from tunnelling fits that their authors call underestimates (Kim et al., 2017 and 2019; Cho et al., 2021). Alloys and the gaps are unchecked.", "properties": {"barrier for holes": {"bar": "missed, with too few cases, an error in a change of 0.43 eV, against a bar of 0.35 and 0.73 for predicting no change, and an error in a value of 0.58 eV, against a bar of 0.17", "least_change_taken_as_resolved": "0.75 eV"}}, "failed": {"barrier for electrons": "an error in a change of 0.83 eV, against a bar of 0.13 and 0.27 for predicting no change"}}, "warnings": "An alloy is one small ordered cell, the interfaces are undoped, and the atoms don't vibrate. Whether a layer could be grown, or would relax its strain, separate or take another structure, is untested. Each bulk layer keeps a centre of inversion, so a ferroelectric is calculated unpolarised. The superlattice's free planes can polarise. In five junctions with a titanate, barring their moves in the plane changed the r²SCAN line-up by up to 0.05 eV. Relaxed in the DFT code's r²SCAN, eleven alloys' lattice constants lay from 0.1% below to 0.8% above the interpolated ones, so an alloy's strains can be out by that much. Two B cations in equal amounts are in rock-salt order, whose gap may be far from a random alloy's. The layers share an AO plane at one interface and a BO₂ plane at the other, and the barriers are the mean of the two. Those planes leave no charge even where the cations' valences differ, so any electron gas is left out.", "definitions": "The barrier for electrons is the second layer's conduction edge less the first's, and that for holes is the first's valence edge less the second's. Of the four methods, the last is the result, and the only one that the check against measurements speaks of. The substrate only sets the lattice in the plane. Strain is positive under tension, against a lattice that in an alloy is interpolated linearly between calculated ones.", "barriers_from_the_first_layer_into_the_second_eV": {"r²SCAN": {"electrons": 0.111, "holes": -0.075}, "HSE06": {"electrons": 0.143, "holes": -0.108}, "dielectric-dependent hybrid": {"electrons": 0.038, "holes": -0.214}, "that hybrid with spin–orbit coupling": {"electrons": 0.018, "holes": -0.2}}, "calculated_alignment": "between straddling and staggered, as one barrier is under 0.1 eV", "layers": [{"material": "Ba₀.₅Pb₀.₅Hf₀.₂₅Ti₀.₇₅O₃", "is_an_ordered_model_of_an_alloy": true, "strains_along_the_cell_vectors_in_the_plane_percent": [-1.87, -1.87], "principal_strains_in_the_plane_percent": [-1.87, -1.87], "strain_along_the_growth_percent": 1.67, "mean_bonds_A": {"Hf–O": 2.057, "Ti–O": 1.972}, "mean_B_O_B_angles_degrees": {"in the plane": 174.7, "across the plane": 179.5}, "electronic_permittivity_r2scan": 6.21, "share_of_exact_exchange": 0.161, "orbitals_of_the_edges_r2scan": {"valence": {"O 2p": 0.76, "Pb 6s": 0.237}, "conduction": {"Ti 3d": 0.999}}, "gap_eV": {"r²SCAN": 1.833, "HSE06": 2.646, "dielectric-dependent hybrid": 2.676, "that hybrid with spin–orbit coupling": 2.649}, "structure_before_relaxing_A": {"symbols": ["O", "O", "O", "O", "O", "O", "O", "O", "O", "O", "O", "O", "Hf", "Ti", "Ti", "Ti", "Ba", "Pb", "Ba", "Pb"], "cell": [[5.564, 0.0, 0.0], [0.0, 5.564, 0.0], [0.0, 0.0, 8.110316]], "positions": [[1.2519, 1.5301, -0.202748], [4.0339, 1.2519, 0.202748], [1.5301, 4.3121, -0.202748], [4.3121, 4.0339, 0.202748], [0.278214, 0.0, 2.027579], [2.503786, 2.782, 2.027579], [1.2519, 1.5301, 4.257906], [4.0339, 1.2519, 3.85241], [1.5301, 4.3121, 4.257906], [4.3121, 4.0339, 3.85241], [-0.278214, 0.0, 6.082737], [3.060214, 2.782, 6.082737], [0.0, 0.0, 0.0], [2.782, 2.782, 0.0], [0.0, 0.0, 4.055158], [2.782, 2.782, 4.055158], [2.782, 0.0, 2.027579], [0.0, 2.782, 2.027579], [2.782, 0.0, 6.082737], [0.0, 2.782, 6.082737]]}, "structure_after_relaxing_A": {"symbols": ["O", "O", "O", "O", "O", "O", "O", "O", "O", "O", "O", "O", "Hf", "Ti", "Ti", "Ti", "Ba", "Pb", "Ba", "Pb"], "cell": [[5.564, 0.0, 0.0], [0.0, 5.564, 0.0], [0.000844, -0.000681, 8.15301]], "positions": [[1.326828, 1.541946, 8.148854], [4.021404, 1.326736, 0.001889], [1.54344, 4.236583, 8.151121], [4.238016, 4.021373, 0.004157], [0.004835, 0.001738, 2.102899], [2.769218, 2.780898, 2.076028], [1.400235, 1.379698, 4.079744], [4.205781, 1.420832, 4.074274], [1.359063, 4.142487, 4.078737], [4.164609, 4.183621, 4.073266], [5.560008, -0.002419, 6.050112], [2.795626, 2.782421, 6.076983], [0.0, 0.0, -0.0], [2.782, 2.782, -0.0], [0.000422, -0.00034, 4.076505], [2.782422, 2.78166, 4.076505], [2.784957, -0.000869, 2.075608], [0.016656, 2.780392, 2.115626], [2.779887, 0.000188, 6.077402], [-0.015812, 2.782927, 6.037385]]}}, {"material": "PbTiO₃", "is_an_ordered_model_of_an_alloy": false, "strains_along_the_cell_vectors_in_the_plane_percent": [0.0, 0.0], "principal_strains_in_the_plane_percent": [-0.0, -0.0], "strain_along_the_growth_percent": -0.04, "mean_bonds_A": {"Ti–O": 1.969}, "mean_B_O_B_angles_degrees": {"in the plane": 175.1, "across the plane": 173.2}, "electronic_permittivity_r2scan": 7.59, "share_of_exact_exchange": 0.132, "orbitals_of_the_edges_r2scan": {"valence": {"O 2p": 0.735, "Pb 6s": 0.264}, "conduction": {"Ti 3d": 0.999}}, "gap_eV": {"r²SCAN": 1.869, "HSE06": 2.681, "dielectric-dependent hybrid": 2.5, "that hybrid with spin–orbit coupling": 2.467}, "structure_before_relaxing_A": {"symbols": ["O", "O", "O", "O", "O", "O", "O", "O", "O", "O", "O", "O", "Ti", "Ti", "Ti", "Ti", "Pb", "Pb", "Pb", "Pb"], "cell": [[5.564, 0.0, 0.0], [0.0, 5.564, 0.0], [0.0, 0.0, 7.869]], "positions": [[1.2519, 1.5301, -0.196717], [4.0339, 1.2519, 0.196717], [1.5301, 4.3121, -0.196717], [4.3121, 4.0339, 0.196717], [0.278211, 0.0, 1.96725], [2.503789, 2.782, 1.96725], [1.2519, 1.5301, 4.131217], [4.0339, 1.2519, 3.737783], [1.5301, 4.3121, 4.131217], [4.3121, 4.0339, 3.737783], [-0.278211, 0.0, 5.90175], [3.060211, 2.782, 5.90175], [0.0, 0.0, 0.0], [2.782, 2.782, 0.0], [0.0, 0.0, 3.9345], [2.782, 2.782, 3.9345], [2.782, 0.0, 1.96725], [0.0, 2.782, 1.96725], [2.782, 0.0, 5.90175], [0.0, 2.782, 5.90175]]}, "structure_after_relaxing_A": {"symbols": ["O", "O", "O", "O", "O", "O", "O", "O", "O", "O", "O", "O", "Ti", "Ti", "Ti", "Ti", "Pb", "Pb", "Pb", "Pb"], "cell": [[5.564, 0.0, 0.0], [0.0, 5.564, 0.0], [0.0, 0.0, 7.865504]], "positions": [[1.386644, 1.395378, 7.780727], [4.168644, 1.386622, 0.084777], [1.395356, 4.177378, 7.780727], [4.177356, 4.168622, 0.084777], [0.11745, 0.000307, 1.966376], [2.66455, 2.782307, 1.966376], [1.386644, 1.395378, 4.017528], [4.168644, 1.386622, 3.847975], [1.395356, 4.177378, 4.017528], [4.177356, 4.168622, 3.847975], [5.44655, -0.000307, 5.899128], [2.89945, 2.781693, 5.899128], [-0.0, 0.0, 0.0], [2.782, 2.782, 0.0], [-0.0, 0.0, 3.932752], [2.782, 2.782, 3.932752], [2.786169, -0.000458, 1.966376], [-0.004169, 2.781542, 1.966376], [2.777831, 0.000458, 5.899128], [0.004169, 2.782458, 5.899128]]}}], "superlattice": {"thicknesses_A": {"Ba₀.₅Pb₀.₅Hf₀.₂₅Ti₀.₇₅O₃": 22.4, "PbTiO₃": 25.6}, "atoms_held": [1, 3, 6, 8, 11, 14, 17, 20, 23, 26, 29, 31, 34, 36, 39, 42, 45, 48, 51, 53, 56, 59, 63, 66, 70, 73, 76, 79, 82, 85, 89, 92, 95, 98, 102, 105, 108, 111, 115, 118], "structure_before_relaxing_A": {"symbols": ["O", "O", "O", "O", "O", "O", "O", "O", "O", "O", "O", "O", "O", "O", "O", "O", "O", "O", "O", "O", "O", "O", "O", "O", "O", "O", "O", "O", "O", "O", "O", "O", "O", "Hf", "Hf", "Hf", "Ti", "Ti", "Ti", "Ti", "Ti", "Ti", "Ti", "Ti", "Ba", "Ba", "Ba", "Pb", "Pb", "Pb", "Ba", "Ba", "Pb", "Pb", "Pb", "O", "O", "O", "O", "O", "O", "O", "O", "O", "O", "O", "O", "O", "O", "O", "O", "O", "O", "O", "O", "O", "O", "O", "O", "O", "O", "O", "O", "O", "O", "O", "O", "O", "O", "O", "O", "O", "O", "O", "Ti", "Ti", "Ti", "Ti", "Ti", "Ti", "Ti", "Ti", "Ti", "Ti", "Ti", "Ti", "Ti", "Pb", "Pb", "Pb", "Pb", "Pb", "Pb", "Pb", "Pb", "Pb", "Pb", "Pb", "Pb", "Pb"], "cell": [[5.564, 0.0, 0.0], [0.0, 5.564, 0.0], [0.002321, -0.001873, 47.983666]], "positions": [[1.328305, 1.540754, 47.979509], [1.326828, 1.541946, 8.148854], [1.327672, 1.541265, 16.301864], [4.022248, 1.326055, 8.154899], [4.023092, 1.325374, 16.307909], [1.544917, 4.235391, 47.981776], [1.54344, 4.236583, 8.151121], [1.544284, 4.235902, 16.304131], [4.23886, 4.020692, 8.157167], [4.239704, 4.020011, 16.310177], [0.004835, 0.001738, 2.102899], [0.005679, 0.001057, 10.255909], [0.006523, 0.000376, 18.408919], [2.769218, 2.780898, 2.076028], [2.770062, 2.780217, 10.229038], [2.770906, 2.779536, 18.382048], [1.400235, 1.379698, 4.079744], [1.401079, 1.379017, 12.232754], [1.401923, 1.378336, 20.385764], [4.205781, 1.420832, 4.074274], [4.206625, 1.420151, 12.227284], [4.207469, 1.41947, 20.380294], [1.359063, 4.142487, 4.078737], [1.359907, 4.141806, 12.231747], [1.360751, 4.141125, 20.384757], [4.164609, 4.183621, 4.073266], [4.165453, 4.18294, 12.226276], [4.166297, 4.182259, 20.379286], [5.560008, 5.561581, 6.050112], [5.560852, 5.5609, 14.203122], [2.795626, 2.782421, 6.076983], [2.79647, 2.78174, 14.229993], [2.797314, 2.781059, 22.383003], [0.0, -0.0, -0.0], [0.000844, 5.563319, 8.15301], [0.001688, 5.562638, 16.30602], [2.782844, 2.781319, 8.15301], [2.783688, 2.780638, 16.30602], [0.000422, 5.56366, 4.076505], [0.001266, 5.562979, 12.229515], [0.00211, 5.562298, 20.382525], [2.782422, 2.78166, 4.076505], [2.783266, 2.780979, 12.229515], [2.78411, 2.780298, 20.382525], [2.784957, 5.563131, 2.075608], [2.785801, 5.56245, 10.228618], [2.786645, 5.561769, 18.381628], [0.016656, 2.780392, 2.115626], [0.0175, 2.779711, 10.268636], [0.018344, 2.77903, 18.421646], [2.779887, 0.000188, 6.077402], [2.780731, -0.000493, 14.230412], [5.548188, 2.782927, 6.037385], [5.549032, 2.782246, 14.190395], [5.549876, 2.781565, 22.343405], [1.388965, 1.393505, 24.302377], [1.388965, 1.393505, 32.167881], [1.388965, 1.393505, 40.033385], [4.170965, 1.384749, 24.471931], [4.170965, 1.384749, 32.337435], [4.170965, 1.384749, 40.202939], [4.168644, 1.386622, 0.084777], [1.397677, 4.175505, 24.302377], [1.397677, 4.175505, 32.167881], [1.397677, 4.175505, 40.033385], [4.179677, 4.166749, 24.471931], [4.179677, 4.166749, 32.337435], [4.179677, 4.166749, 40.202939], [4.177356, 4.168622, 0.084777], [0.119771, 5.562434, 26.35353], [0.119771, 5.562434, 34.219034], [0.119771, -0.001566, 42.084538], [2.666871, 2.780434, 26.35353], [2.666871, 2.780434, 34.219034], [2.666871, 2.780434, 42.084538], [1.388965, 1.393505, 28.404682], [1.388965, 1.393505, 36.270186], [1.388965, 1.393505, 44.13569], [4.170965, 1.384749, 28.235129], [4.170965, 1.384749, 36.100633], [4.170965, 1.384749, 43.966137], [1.397677, 4.175505, 28.404682], [1.397677, 4.175505, 36.270186], [1.397677, 4.175505, 44.13569], [4.179677, 4.166749, 28.235129], [4.179677, 4.166749, 36.100633], [4.179677, 4.166749, 43.966137], [5.448871, 5.56182, 22.420778], [5.448871, 5.56182, 30.286282], [5.448871, 5.56182, 38.151786], [5.448871, 5.56182, 46.01729], [2.901771, 2.77982, 30.286282], [2.901771, 2.77982, 38.151786], [2.901771, 2.77982, 46.01729], [0.002321, 5.562127, 24.387154], [0.002321, 5.562127, 32.252658], [0.002321, 5.562127, 40.118162], [2.784321, 2.780127, 24.387154], [2.784321, 2.780127, 32.252658], [2.784321, 2.780127, 40.118162], [2.782, 2.782, 0.0], [0.002321, 5.562127, 28.319906], [0.002321, 5.562127, 36.18541], [0.002321, 5.562127, 44.050914], [2.784321, 2.780127, 28.319906], [2.784321, 2.780127, 36.18541], [2.784321, 2.780127, 44.050914], [2.78849, 5.561669, 26.35353], [2.78849, 5.561669, 34.219034], [2.78849, 5.561669, 42.084538], [5.562152, 2.779669, 26.35353], [5.562152, 2.779669, 34.219034], [5.562152, 2.779669, 42.084538], [2.780152, 5.562585, 22.420778], [2.780152, 5.562585, 30.286282], [2.780152, -0.001415, 38.151786], [2.780152, -0.001415, 46.01729], [0.00649, 2.780585, 30.286282], [0.00649, 2.780585, 38.151786], [0.00649, 2.780585, 46.01729]]}, "structure_after_relaxing_A": {"symbols": ["O", "O", "O", "O", "O", "O", "O", "O", "O", "O", "O", "O", "O", "O", "O", "O", "O", "O", "O", "O", "O", "O", "O", "O", "O", "O", "O", "O", "O", "O", "O", "O", "O", "Hf", "Hf", "Hf", "Ti", "Ti", "Ti", "Ti", "Ti", "Ti", "Ti", "Ti", "Ba", "Ba", "Ba", "Pb", "Pb", "Pb", "Ba", "Ba", "Pb", "Pb", "Pb", "O", "O", "O", "O", "O", "O", "O", "O", "O", "O", "O", "O", "O", "O", "O", "O", "O", "O", "O", "O", "O", "O", "O", "O", "O", "O", "O", "O", "O", "O", "O", "O", "O", "O", "O", "O", "O", "O", "O", "Ti", "Ti", "Ti", "Ti", "Ti", "Ti", "Ti", "Ti", "Ti", "Ti", "Ti", "Ti", "Ti", "Pb", "Pb", "Pb", "Pb", "Pb", "Pb", "Pb", "Pb", "Pb", "Pb", "Pb", "Pb", "Pb"], "cell": [[5.564, 0.0, 0.0], [0.0, 5.564, 0.0], [0.002321, -0.001873, 47.983666]], "positions": [[1.303199, 1.584224, 48.080396], [1.326828, 1.541946, 8.148854], [1.336864, 1.527843, 16.289268], [4.022248, 1.326055, 8.154899], [4.026943, 1.343646, 16.297504], [1.626529, 4.312332, 47.975341], [1.54344, 4.236583, 8.151121], [1.502033, 4.201692, 16.303068], [4.23886, 4.020692, 8.157167], [4.186173, 4.062965, 16.290747], [0.009945, -0.012227, 2.140585], [0.005679, 0.001057, 10.255909], [0.007458, 0.007631, 18.412127], [2.857987, 2.781588, 2.11122], [2.770062, 2.780217, 10.229038], [2.67669, 2.776862, 18.397995], [1.443042, 1.372816, 4.116298], [1.401079, 1.379017, 12.232754], [1.321006, 1.400682, 20.384705], [4.238373, 1.40609, 4.100504], [4.206625, 1.420151, 12.227284], [4.116865, 1.380727, 20.397687], [1.418762, 4.155044, 4.111371], [1.359907, 4.141806, 12.231747], [1.308302, 4.147576, 20.388023], [4.218763, 4.166553, 4.099922], [4.165453, 4.18294, 12.226276], [4.104872, 4.189172, 20.392058], [5.553663, 5.54539, 6.066905], [5.560852, 5.5609, 14.203122], [2.877314, 2.783228, 6.098014], [2.79647, 2.78174, 14.229993], [2.687189, 2.777603, 22.373975], [-0.016751, -0.023256, 0.045383], [0.000844, 5.563319, 8.15301], [0.007603, 5.564168, 16.323256], [2.782844, 2.781319, 8.15301], [2.808478, 2.781216, 16.254141], [-0.068112, 5.572529, 4.100733], [0.001266, 5.562979, 12.229515], [0.09811, 5.562752, 20.409453], [2.65747, 2.783227, 4.108186], [2.783266, 2.780979, 12.229515], [2.918811, 2.780696, 20.360831], [2.753208, 5.565363, 2.108998], [2.785801, 5.56245, 10.228618], [2.823669, 5.557706, 18.386757], [-0.202382, 2.795806, 2.145031], [0.0175, 2.779711, 10.268636], [0.229546, 2.770415, 18.420424], [2.752176, 0.00342, 6.096673], [2.780731, -0.000493, 14.230412], [5.390552, 2.802008, 6.059091], [5.549032, 2.782246, 14.190395], [5.814917, 2.785214, 22.35947], [1.310307, 1.407561, 24.343858], [1.388965, 1.393505, 32.167881], [1.400062, 1.446416, 40.032493], [4.088634, 1.35881, 24.359376], [4.170965, 1.384749, 32.337435], [4.208584, 1.450573, 40.167142], [4.025041, 1.326868, 0.024136], [1.309868, 4.144989, 24.34453], [1.397677, 4.175505, 32.167881], [1.4296, 4.242411, 40.05113], [4.092103, 4.19267, 24.357224], [4.179677, 4.166749, 32.337435], [4.18535, 4.22134, 40.154135], [4.297446, 3.979913, 0.113176], [-0.076295, 5.558338, 26.329578], [0.119771, 5.562434, 34.219034], [0.097002, 0.090747, 42.064122], [2.663537, 2.776591, 26.326564], [2.666871, 2.780434, 34.219034], [2.773705, 2.873158, 42.070316], [1.311763, 1.406777, 28.343265], [1.388965, 1.393505, 36.270186], [1.414938, 1.44193, 44.050391], [4.092371, 1.359856, 28.274833], [4.170965, 1.384749, 36.100633], [4.23437, 1.479173, 44.002479], [1.315039, 4.151196, 28.343384], [1.397677, 4.175505, 36.270186], [1.446611, 4.2474, 44.055015], [4.098981, 4.188514, 28.278723], [4.179677, 4.166749, 36.100633], [4.190286, 4.235395, 44.009984], [5.46491, 5.558385, 22.375898], [5.428555, 5.562496, 30.279653], [5.448871, 5.56182, 38.151786], [5.601238, 5.642959, 45.958959], [2.784222, 2.775592, 30.277289], [2.901771, 2.77982, 38.151786], [2.866408, 2.859511, 46.011502], [0.131639, 5.564042, 24.358153], [0.002321, 5.562127, 32.252658], [-0.030017, 5.472805, 40.095611], [2.909595, 2.782716, 24.337404], [2.784321, 2.780127, 32.252658], [2.766443, 2.68883, 40.105729], [2.737088, 2.757039, 0.058067], [0.114811, 5.563446, 28.311536], [0.002321, 5.562127, 36.18541], [-0.032261, 5.46201, 44.010965], [2.912819, 2.781967, 28.301608], [2.784321, 2.780127, 36.18541], [2.733535, 2.670384, 44.046704], [3.026225, 5.568748, 26.328388], [2.78849, 5.561669, 34.219034], [2.693267, 5.351335, 42.057687], [5.808074, 2.784755, 26.324351], [5.562152, 2.779669, 34.219034], [5.468493, 2.581132, 42.066563], [3.020002, 5.567033, 22.395464], [2.932004, 5.565692, 30.272672], [2.780152, -0.001415, 38.151786], [2.685845, -0.19156, 45.952872], [0.184026, 2.781932, 30.285689], [0.00649, 2.780585, 38.151786], [-0.157617, 2.634556, 45.996034]]}}, "run_times": ["r²SCAN relaxation of a strained layer in the DFT code, 4 runs (20 atoms): 33 to 174 s each on 16 vCPUs (AMD EPYC, Intel Xeon).", "r²SCAN bands and permittivity of a strained layer in the DFT code, 2 runs (20 atoms): 102 to 175 s each on 16 vCPUs (Intel Xeon).", "r²SCAN, HSE06, dielectric-dependent hybrid and spin–orbit levels of a strained layer in the DFT code, 2 runs (20 atoms): 115 to 393 s each on 16 vCPUs (AMD EPYC, Intel Xeon).", "r²SCAN relaxation of the superlattice (120 atoms): 760 s on 16 vCPUs (Intel Xeon)."]}